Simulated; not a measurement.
{"formula": "LaMg3Sb3", "space_group": "R-3", "property": "Seebeck coefficient against doping and temperature", "of": {"carriers": "electrons"}, "method": {"name": "Boltzmann equation at a constant relaxation time, on r²SCAN's bands with spin–orbit coupling and without rVV10", "program": "The DFT code and BoltzTraP2 26.3.1", "known_error": "In our tests on 18 doped crystals with gaps under 1 eV in r²SCAN, it missed 76 measured coefficients by 24 μV/K in the median, and nine in ten by under 100."}, "notes": ["BoltzTraP2 interpolated the bands from 361 k-points that symmetry leaves distinct, and misses further points near the edges by about 2 meV.", "Each mass is that of one parabolic band with as many electrons and the same conductivity or Seebeck coefficient. Those are of the electrons alone, and count the undoped crystal's own among them.", "While one sign of carrier conducts, the coefficient depends on how the relaxation time changes with energy, and not on its length. The second set of values has scattering in proportion to the density of states, which in doped crystals missed measurements by more, nearly always falling short, and sometimes had the wrong sign.", "The highest power factor is sought among the dopings of 10¹⁷ to 10²¹ per cm³ that give the coefficient the carriers' own sign, and leave the Fermi level within 0.5 eV of the gap.", "Doping only moves the Fermi level in the static crystal's bands, which is crude at 10²¹ per cm³. Phonon drag and polarons are left out, and whether the crystal can be so doped or so heated isn't calculated.", "The remaining notes are on the crystal's structure and ground state.", "Without spin–orbit coupling, a narrow gap in r²SCAN+rVV10 of a compound of Sb, Te, Hg or Tl can be too wide as well as too narrow.", "With spin–orbit coupling a gap in r²SCAN+rVV10 is usually too narrow, so it needn't be nearer the real one than the gap without."], "caution": "Some of these results are doubtful; see the notes after them.", "values": {"net_doping_per_cm3": [1e+18, 1e+19, 1e+20, 1e+21], "seebeck_coefficient_microvolt_per_K": {"300 K": [-619, -421, -227, -54], "600 K": [-685, -487, -289, -98], "900 K": [-427, -517, -324, -131]}, "seebeck_coefficient_with_scattering_by_density_of_states_microvolt_per_K": {"300 K": [-577, -379, -190, -63], "600 K": [-659, -467, -272, -95], "900 K": [214, -465, -309, -116]}, "seebeck_coefficient_by_axis_microvolt_per_K": {"a": {"300 K": [-620, -422, -227, -54], "600 K": [-685, -487, -289, -97], "900 K": [-544, -519, -324, -130]}, "c": {"300 K": [-608, -410, -217, -56], "600 K": [-680, -492, -296, -125], "900 K": [449, -459, -354, -177]}}, "conductivity_over_relaxation_time_1e18_per_ohm_m_s": {"300 K": [0.049, 0.49, 4.8, 36], "600 K": [0.04, 0.4, 3.9, 32], "900 K": [0.051, 0.35, 3.4, 29]}, "conductivity_over_relaxation_time_by_axis_1e18_per_ohm_m_s": {"a": {"300 K": [0.072, 0.72, 7.0, 53], "600 K": [0.059, 0.59, 5.7, 47], "900 K": [0.068, 0.5, 4.9, 42]}, "c": {"300 K": [0.0036, 0.036, 0.34, 2.3], "600 K": [0.0028, 0.028, 0.27, 2.3], "900 K": [0.018, 0.028, 0.26, 2.5]}}, "undoped_seebeck_coefficient_microvolt_per_K": {"600 K": 93, "900 K": 56}, "undoped_seebeck_coefficient_with_scattering_by_density_of_states_microvolt_per_K": {"600 K": 696, "900 K": 446}, "undoped_seebeck_coefficient_by_axis_microvolt_per_K": {"a": {"600 K": -267, "900 K": -169}, "c": {"600 K": 801, "900 K": 568}}, "undoped_conductivity_over_relaxation_time_1e18_per_ohm_m_s": {"600 K": 0.0013, "900 K": 0.041}, "undoped_conductivity_over_relaxation_time_by_axis_1e18_per_ohm_m_s": {"a": {"600 K": 0.0012, "900 K": 0.043}, "c": {"600 K": 0.0013, "900 K": 0.038}}, "undoped_carriers_of_each_sign_per_cm3": {"600 K": 1.3e+16, "900 K": 4.9e+17}, "fermi_level_above_the_conduction_band_bottom_eV": {"300 K": [-0.13, -0.07, 0.0, 0.11], "600 K": [-0.31, -0.19, -0.06, 0.1], "900 K": [-0.49, -0.32, -0.14, 0.08]}, "conductivity_mass_in_electron_masses": {"300 K": [0.57, 0.57, 0.59, 0.78], "600 K": [0.7, 0.7, 0.72, 0.88], "900 K": [0.82, 0.82, 0.83, 0.97]}, "seebeck_mass_in_electron_masses": {"300 K": [2.7, 2.6, 2.6, 1.8], "600 K": [2.2, 2.2, 2.2, 1.8], "900 K": [1.9, 1.9, 1.9, 1.7]}, "highest_power_factor_over_relaxation_time_1e10_W_per_m_K2_s": {"300 K": 27, "600 K": 43, "900 K": 56}, "doping_at_that_power_factor_per_cm3": {"300 K": 2e+20, "600 K": 4e+20, "900 K": 5e+20}, "seebeck_coefficient_at_that_power_factor_microvolt_per_K": {"300 K": -166, "600 K": -182, "900 K": -184}, "gap_of_these_bands_eV": 0.92}, "structure": {"cell": {"a": 8.122, "c": 22.649}, "sites": [["La", "6c", 0, 0, 0.1662], ["Mg", "18f", 0.0041, 0.3263, 0.6221], ["Sb", "18f", 0.0027, 0.3416, 0.4174]], "relaxed_in": "r²SCAN+rVV10", "starting_structure": "a calculated one from the Alexandria database"}, "ground_state": {"method": "r²SCAN+rVV10", "program": "dft", "energy_above_hull_meV_per_atom": 0, "magnetic_order": "none"}, "notes_on_the_results": {"notes": ["The undoped crystal's own electrons and holes change the coefficient by 10 μV/K or more up to 10¹⁸ per cm³ at 900 K, and the second set's often at heavier doping and lower temperature too. Those values hang on the gap, and on giving electrons and holes the same relaxation time. r²SCAN usually makes a gap too narrow. HSE06 gives these bands a gap of 0.97 eV.", "The bands have a gap of 0.92 eV, against a gap of 1.06 eV without spin–orbit coupling. r²SCAN puts empty f bands too low and filled ones too high, so these results would be unreliable if the narrow f bands of La lay near a band edge, which this calculation doesn't tell.", "Within 0.3 eV of their bottom, the conduction bands have minima at the zone-boundary point k = (0, 0.5, 1) (3 valleys) and at a point near k = (0.62, −0.25, 0.32) (6 valleys, 0.19 eV higher). Here k is in the reciprocal axes of the conventional cell. Valleys with a barrier of under 15 meV between them count as one.", "The undoped values hang on the gap, and the coefficient above all on the assumption that electrons and holes have the same relaxation time. At 600 K they hold only for a perfect crystal, since a real one's defects can outnumber so few carriers. At 300 K the gap is too wide for the sums to give them.", "The values without an axis are for grains of all orientations side by side. It can conduct under 5% as well along c as it does at best, so the coefficient there is of little use, and a few carriers of the other sign can set it."]}, "run_times": {"this_property": ["r²SCAN single point, 2 runs (14 atoms): 7 s (25 k-points) and 15 s (98 k-points) on 4 vCPUs (AMD EPYC).", "r²SCAN single point with band energies, 2 runs (14 atoms, 25 k-points): 9 s (bands at 44 k-points) and 10 s (bands at 47 k-points) on 16 vCPUs (AMD EPYC).", "r²SCAN single point with band energies, 3 runs (14 atoms, 25 k-points): from 11 s (bands at 15 k-points) to 16 s (bands at 30 k-points) on 4 vCPUs (AMD EPYC), summing to 39 s.", "r²SCAN+SOC single point with band energies, 4 runs (14 atoms, 25 k-points): from 16 s (bands at 18 k-points) to 88 s (bands at 133 k-points) on 16 vCPUs (AMD EPYC), summing to 4.5 min.", "BoltzTraP2, band interpolation and Boltzmann transport (14 atoms, 15 bands, 361 irreducible k-points): 4 s on 4 vCPUs (Intel Xeon).", "BoltzTraP2, band interpolation and search for valleys (14 atoms, 15 bands, 361 irreducible k-points): 2 s on 4 vCPUs (Intel Xeon).", "Together these used 81 vCPU-minutes."]}}